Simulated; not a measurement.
{"formula": "Cu3Sn3S8", "space_group": "R-3m", "property": "band gap", "method": {"name": "HSE06, without phonons or spin–orbit coupling", "program": "The DFT code, with its own PAW data", "known_error": "In our tests on 44 magnetic insulators of 3d metals, HSE06 missed the measured gap, mostly an edge of absorption, by 0.7 eV on average, and was usually too wide."}, "notes": ["HSE06 with spin–orbit coupling isn't set up here for magnets.", "Spin–orbit coupling, which is left out, may change this gap.", "The remaining notes are on the crystal's structure and ground state.", "r²SCAN can give a metal moments that are too large, or that the real one lacks, and can choose the wrong order."], "caution": "The crystal's structure or ground state is in some doubt; see the notes after the results.", "structure": {"cell": {"a": 7.354, "c": 17.724}, "sites": [["Cu", "3a", 0, 0, 0], ["Cu", "6c", 0, 0, 0.3881], ["Sn", "9d", 0.5, 0, 0.5], ["S", "6c", 0, 0, 0.2516], ["S", "18h", 0.1583, 0.8417, 0.0821]], "relaxed_in": "r²SCAN", "starting_structure": "a calculated one from the Alexandria database"}, "values": {"band_gap_eV": 0.82, "gap_type": null, "least_direct_gap_eV": null, "band_gap_with_spin_orbit_eV": null, "sizes_of_the_largest_moments_within_atomic_spheres_μB": {"Cu": 0.5}}, "ground_state": {"method": "r²SCAN", "program": "dft", "energy_above_hull_meV_per_atom": 28, "band_gap_eV": 0.0, "band_gap_with_spin_orbit_eV": 0.0, "magnetic_order": "ferromagnetic"}, "notes_on_the_results": {"notes": ["By itself the majority spin has a gap of 1.40 eV, and the minority spin one of 0.82.", "The band edges were sought over the whole zone, but the least direct gap wasn't.", "HSE06's state is the lowest that the DFT code found in a search among other orbitals, spin states and valences, in the ground state's cell and magnetic order.", "It lies 11 meV per atom below the state that HSE06 reaches without a search, which has no gap.", "Its orbitals appear to be complex ones, which carry currents even without spin–orbit coupling, since the DFT code gave up the symmetry between k and −k for them.", "Exact exchange can favour those in a structure that is held symmetric, whereas a distortion might favour real orbitals, with another gap.", "The search can miss a lower state, and doesn't try orders of the charges or orbitals that need a larger cell.", "The gap is from a k-mesh of 64 points, and changes by under 1% on one of 216.", "The structure was relaxed as a metal's, since r²SCAN leaves it no gap.", "The remaining notes are on the crystal's structure and ground state.", "The Cu ions lie on a symmetry axis and, by a rough count from the net moment, may have their d level partly filled. Uniform strains that split it led to no clearly lower state, but no run started from a Jahn–Teller distortion that alternates from ion to ion. So r²SCAN could have missed a gap that needs such a distortion, or an order of the orbitals or charges."]}, "run_times": {"this_property": ["HSE06 single point (14 atoms, 4×4×4 k-mesh, spin-polarised): 86 s on 16 vCPUs (Intel Xeon).", "HSE06 search for a lower state of the electrons (14 atoms, 4×4×4 k-mesh, spin-polarised): 9.4 min on 16 vCPUs (Intel Xeon).", "HSE06 single point with a search for the band edges (14 atoms, 4×4×4 k-mesh, spin-polarised): 3.9 min on 16 vCPUs (Intel Xeon).", "HSE06 single point with a search for the band edges, on a denser k-mesh (14 atoms, 6×6×6 k-mesh, spin-polarised): 5.2 min on 16 vCPUs (Intel Xeon).", "Together these used 5.3 vCPU-hours."]}}